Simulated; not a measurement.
{"formula": "SrAlGe", "space_group": "P-6m2", "property": "plasma frequency and Fermi velocity", "method": {"name": "r²SCAN", "program": "The DFT code and BoltzTraP2 26.3.1", "known_error": "In our tests on 28 metals, its plasma frequencies missed the measured ones by 13% in the median and were mostly too high, most of all in the magnets Fe and FeSn, at 1.7 and 2.6 times the measured."}, "notes": ["BoltzTraP2 interpolated the bands from 216 irreducible k-points. The sums over the Fermi surface are at 300 K, without spin–orbit coupling. The plasma frequency is Drude's, unscreened. All electrons are taken to have one mean free path λ, which isn't calculated. Correlations that make electrons heavier are left out."], "values": {"plasma_frequency_eV": 4.07, "rms_fermi_velocity_1e5_m_per_s": 6.39, "resistivity_times_mean_free_path_1e-16_ohm_m2": 19.6, "lowest_plasma_frequency_eV": 3.4, "highest_plasma_frequency_eV": 4.36, "resistivity_times_mean_free_path_along_best_axis_1e-16_ohm_m2": 17.3, "resistivity_times_mean_free_path_along_worst_axis_1e-16_ohm_m2": 26.7}, "structure": {"cell": {"a": 4.298, "c": 4.772}, "sites": [["Sr", "1a", 0, 0, 0], ["Al", "1d", "1/3", "2/3", 0.5], ["Ge", "1f", "2/3", "1/3", 0.5]], "relaxed_in": "r²SCAN", "starting_structure": "a calculated one from the Materials Project"}, "ground_state": {"method": "r²SCAN", "program": "dft", "energy_above_hull_meV_per_atom": 0, "magnetic_order": "none"}, "notes_on_the_results": {"notes": ["The plasma frequency is 4.36 eV in the ab plane and 3.40 along c, with a root mean square of 4.07.", "The resistivity times λ is 17.3 × 10⁻¹⁶ Ω m² in the ab plane and 26.7 along c, with a harmonic mean of 19.6."]}, "run_times": {"this_property": ["r²SCAN single point with band energies, 3 runs (3 atoms, 648 k-points): from 10 s (bands at 96 k-points) to 22 s (bands at 320 k-points) on 4 vCPUs (Intel Xeon), summing to 47 s.", "BoltzTraP2, band interpolation and Boltzmann transport, 2 runs (3 atoms, 2 bands): 5 s (216 irreducible k-points) and 7 s (96 irreducible k-points) on 4 vCPUs.", "Together these used 3.9 vCPU-minutes."]}}